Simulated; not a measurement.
{"formula": "W2Mn3Co", "space_group": "R-3m", "property": "orbital make-up of the electronic states", "method": {"name": "r²SCAN, with Löwdin's projections of the states", "program": "our DFT code", "known_error": "In our tests on 61 crystals, our DFT code and VASP agreed within 0.05 eV on a centre and 1 point on a share nine times in ten, but another choice of orbitals often changes a share by 10 to 60% of itself, and typically moves a centre by 0.1 eV, or by 0.3 for an early metal's d and 0.7 for a metal's p."}, "notes": ["Our DFT code projects the states on free atoms' orbitals, made orthogonal by Löwdin's method, and our own script averages over energy, so counts and shares are approximate.", "A shell's centre is the mean energy of the middle 80% of its filled states, over all its element's atoms, and its marks are the means around their 10% and 90% points. Its count includes its share of the bonds, so a formally empty shell has one too.", "Energies are from the Fermi level, and states are counted down to −12 eV, or −17 for W 5d. A shell may have gaps between its marks, so its centre is a mean and needn't be a level. Weight in a distant band can pull a mark far out, and the centre too.", "Densities of states are of both spins, and are converged to about 5%, except beside narrow peaks and in dips. Those at the Fermi level are averaged over about 0.1 eV, so beside a steep edge they take in its tail.", "The rest of the states lies in shells that aren't named, such as most elements' outer s, or in no orbital, as between the atoms. Most metals' empty p shells aren't projected on, so their neighbours' counts and shares take in part of that weight.", "These states are calculated without spin–orbit coupling, which would split W 5d.", "The remaining notes are on the crystal's structure and ground state.", "r²SCAN puts the magnetic metals Cr, Fe and Co too low in energy beside many of their compounds, so one that has been made can seem unstable, most of all where that element is among its competing phases.", "r²SCAN can give a metal moments that are too large, or that the real one lacks, and can choose the wrong order."], "caution": "The crystal's structure or ground state is in some doubt; see the notes after the results.", "structure": {"cell": {"a": 4.754, "c": 11.72}, "sites": [["W", "6c", 0, 0, 0.3745], ["Mn", "9d", 0.5, 0, 0.5], ["Co", "3a", 0, 0, 0]], "relaxed_in": "r²SCAN", "starting_structure": "a calculated one from the Alexandria database"}, "values": {"filled_shells": {"W 5d": {"electrons_per_atom": 5.1, "centre_eV": -2.67, "lower_mark_eV": -5.1, "upper_mark_eV": -0.6}, "Mn 3d": {"electrons_per_atom": 5.8, "centre_eV": -2.81, "lower_mark_eV": -4.8, "upper_mark_eV": -0.8}, "Co 3d": {"electrons_per_atom": 7.8, "centre_eV": -2.48, "lower_mark_eV": -4.4, "upper_mark_eV": -0.8}}, "states_at_the_fermi_level_per_eV_per_atom": 0.8, "mean_states_per_eV_per_atom_in_ranges_from_the_fermi_level": {"−1.5 to 0 eV": 1.04, "−0.3 to 0 eV": 0.76, "0 to 0.3 eV": 0.79, "0 to 1.5 eV": 1.03}, "shares_at_the_fermi_level_percent": {"Mn 3d": 43, "W 5d": 32, "Co 3d": 16, "the rest": 9}, "states_at_the_fermi_level_per_eV_per_atom_of_its_element": {"W 5d": 0.78, "Mn 3d": 0.68, "Co 3d": 0.74}}, "ground_state": {"method": "r²SCAN", "program": "our DFT code", "energy_above_hull_meV_per_atom": 211, "magnetic_order": "ferrimagnetic"}, "notes_on_the_results": {"notes": ["Within 1.5 eV of the Fermi level the density of states, per eV and atom and averaged over about 0.1 eV, is highest (1.33) at +1.15 eV. Within 1.5 eV of the Fermi level it is lowest (0.73) at −0.10 eV.", "The remaining notes are on the crystal's structure and ground state.", "A non-collinear magnetic order, of which none was calculated, is likely to be lower.", "In its magnetic order, a distortion strains the crystal by up to 0.9% and shifts atoms by up to 0.01 Å, which is averaged out in the structure that is given."]}, "run_times": {"this_property": ["Our DFT code, r²SCAN single point with density of states (6 atoms, 11×11×11 k-mesh, 19×19×19 k-mesh for the density of states, spin-polarised): 2.3 min on 16 vCPUs (AMD EPYC)."]}}